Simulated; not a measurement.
{"formula": "Y5ScN6", "space_group": "C2/m", "property": "orbital make-up of the electronic states", "method": {"name": "r²SCAN, with Löwdin's projections of the states", "program": "our DFT code", "known_error": "In our tests on 61 crystals, our DFT code and VASP agreed within 0.05 eV on a centre and 1 point on a share nine times in ten, but another choice of orbitals often changes a share by 10 to 60% of itself, and typically moves a centre by 0.1 eV, or by 0.3 for an early metal's d and 0.7 for a metal's p."}, "notes": ["Our DFT code projects the states on free atoms' orbitals, made orthogonal by Löwdin's method, and our own script averages over energy, so counts and shares are approximate.", "A shell's centre is the mean energy of the middle 80% of its filled states, over all its element's atoms, and its marks are the means around their 10% and 90% points. Its count includes its share of the bonds, so a formally empty shell has one too.", "What a shell has below the lowest energy that is counted, as in the 2s bands of N, O and F, is left out, so its count can be short.", "Energies are from the valence-band top, and states are counted down to −12 eV. A shell may have gaps between its marks, so its centre is a mean and needn't be a level. Weight in a distant band can pull a mark far out, and the centre too.", "The shares of the highest filled and the lowest empty state are means over any states that are degenerate with them. Those within 0.3 eV can differ, since a flatter band nearby can outweigh that state.", "The rest of the states lies in shells that aren't named, such as most elements' outer s, or in no orbital, as between the atoms. Most metals' empty p shells aren't projected on, so their neighbours' counts and shares take in part of that weight.", "The d shells of Y and Sc are wide enough to take in part of the neighbours' states, so their weight in the filled states can be too high."], "values": {"filled_shells": {"Y 4d": {"electrons_per_atom": 1.4, "centre_eV": -2.08, "lower_mark_eV": -3.4, "upper_mark_eV": -1.1}, "Sc 3d": {"electrons_per_atom": 1.3, "centre_eV": -1.89, "lower_mark_eV": -3.1, "upper_mark_eV": -1.1}, "N 2p": {"electrons_per_atom": 4.2, "centre_eV": -1.86, "lower_mark_eV": -3.1, "upper_mark_eV": -0.9}}, "shares_within_0.3_eV_of_the_valence_band_top_percent": {"N 2p": 91, "Y 4d": 5, "Sc 3d": 1, "the rest": 3}, "shares_within_0.3_eV_of_the_conduction_band_bottom_percent": {"Y 4d": 77, "Sc 3d": 15, "N 2p": 7, "the rest": 1}, "shares_of_the_highest_filled_state_percent": {"N 2p": 97, "the rest": 3}, "shares_of_the_lowest_empty_state_percent": {"Y 4d": 83, "Sc 3d": 16}}, "structure": {"cell": {"a": 5.923, "b": 10.26, "c": 5.92, "beta": 109.47}, "sites": [["Y", "2a", 0, 0, 0], ["Y", "4g", 0, 0.335, 0], ["Y", "4h", 0, 0.1669, 0.5], ["Sc", "2d", 0, 0.5, 0.5], ["N", "4i", 0.2568, 0, 0.7452], ["N", "8j", 0.2443, 0.3375, 0.7455]], "relaxed_in": "r²SCAN", "starting_structure": "a calculated one from the Alexandria database"}, "ground_state": {"method": "r²SCAN", "program": "our DFT code", "energy_above_hull_meV_per_atom": 35, "magnetic_order": "none"}, "notes_on_the_results": {"notes": ["The remaining notes are on the crystal's structure and ground state.", "At its size, the gap in r²SCAN is typically 20 to 40% too narrow, by our tests, and can be under half the real one."]}, "run_times": {"this_property": ["Our DFT code, r²SCAN single point with density of states (12 atoms, 6×6×6 k-mesh, 1,440-point k-mesh for the density of states): 23 s on 16 vCPUs (AMD EPYC)."]}}